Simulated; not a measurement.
{"formula": "Na2Pa2HfSe6", "space_group": "C2/m", "property": "relaxed structure and formation energy", "method": {"name": "r²SCAN+rVV10", "program": "dft", "known_error": "On compounds of Pa to Cm in our tests, with or without rVV10, it missed over 50 measured formation enthalpies by 0.07 to 0.08 eV per atom and 147 volumes by 2.2% on average. Its competing phases and elements may have used any of our builds. Put on one zero, their energies agreed within 0.13 meV per atom in nine of ten, but about one magnetic run in fifty ended in another state."}, "notes": ["A learned potential took the relaxation's first steps, and DFT finished it. No distortion of lower symmetry was looked for, except any that an order of spins or orbitals brings, so the crystal may be unstable against one.", "The values with spin–orbit coupling rest on a further run, with no atom moved and the spins started along c. All the others leave it out. With Pa to Cm we haven't tested the coupling's effect on the formation energy against measurement, and it can differ much between functionals and between programs.", "The hull is built from a list of measured and predicted phases of these elements, in the same method. Most of those were relaxed by a learned potential and then loosely by DFT, which in a few left the potential's cell as it was.", "In our tests the cohesive energies of 22 transition metals missed by 0.4 eV per atom on average, and a compound carries its elements' errors in proportion.", "In our tests the cohesive energies of Th to Cm missed by up to 1 eV per atom.", "The states at the Fermi level are averaged over about 0.1 eV.", "A label such as Se1 counts that element's sites, in the structure's order.", "Our list of phases has no other structure of this formula, so none was compared.", "Few compounds of Pa have been made, so a missing competing phase is likelier than usual.", "A partly filled 5f shell has several states in r²SCAN, and a calculation can end in one that is up to 0.1 eV per atom above the lowest, with another gap and another ranking of the magnetic orders.", "The moments on protactinium are the spins alone, without the orbital moment, which opposes the spin and is usually as large or larger. The real moments on protactinium, and their order, may be quite different, or they may vanish.", "Protactinium has no stable isotope, so this crystal is radioactive.", "r²SCAN puts the filled 5f levels of protactinium too high and the empty ones too low, which can close a gap.", "r²SCAN+rVV10 can give a metal moments that are too large, or that the real one lacks, and can choose the wrong order."], "caution": "Some of these results are doubtful; see the notes after them.", "values": {"formation_energy_eV_per_atom": -1.492, "energy_above_hull_meV_per_atom": 72, "cohesive_energy_eV_per_atom": 5.03, "band_gap_eV": 0.0, "states_at_fermi_level_per_eV_per_atom": 0.59, "unenhanced_sommerfeld_coefficient_mJ_per_K2_per_mol_of_atoms": 1.4, "density_g_per_cm3": 6.67, "volume_Å3_per_atom": 26.28, "magnetic_order": "antiferromagnetic", "kind_of_order_is_decided_in_this_method": false, "net_moment_μB_per_formula_unit": 0.0, "formation_energy_with_spin_orbit_eV_per_atom": -1.493, "band_gap_with_spin_orbit_eV": 0.0, "states_at_fermi_level_with_spin_orbit_per_eV_per_atom": 0.63, "dimensions_of_bonding": 3, "is_polar": false, "nearest_neighbours_Å": {"Hf–Se": 2.72, "Pa–Se": 2.86, "Na–Se": 2.93}, "neighbours": {"Na": "6 Se (2 at 2.93, 2 at 2.95 and 2 at 3.00 Å) [NaSe₆ octahedron, angles 80 to 98°]", "Pa": "6 Se (2 at 2.86, 2 at 2.87 and 2 at 2.90 Å) and 1 Pa at 3.76 Å [PaSe₆ octahedron, angles 86 to 98°]", "Hf": "6 Se (4 at 2.72 and 2 at 2.73 Å) [HfSe₆ octahedron]", "Se1": "1 Hf at 2.73 Å, 2 Pa at 2.86 Å and 2 Na at 2.93 Å", "Se2": "1 Hf at 2.72 Å, 2 Pa at 2.87 and 2.90 Å and 2 Na at 2.95 and 3.00 Å"}, "shortest_distances_of_other_pairs_Å": {"Na–Na": 3.92, "Pa–Hf": 3.96}, "lowest_mixture_of_other_formulas": [{"formula": "Na2PaSe3", "space_group": "C2/m", "share_of_atoms": 0.488, "formation_energy_eV_per_atom": -1.581, "structure_is_from": "OQMD"}, {"formula": "Pa7Se12", "space_group": "P-6", "share_of_atoms": 0.273, "formation_energy_eV_per_atom": -1.629, "structure_is_by_analogy": true}, {"formula": "NaHf2Se4", "space_group": "C2/m", "share_of_atoms": 0.134, "formation_energy_eV_per_atom": -1.52, "structure_is_from": "Alexandria"}, {"formula": "HfSe", "space_group": "P-6m2", "share_of_atoms": 0.105, "formation_energy_eV_per_atom": -1.375, "structure_is_by_analogy": true}], "energy_above_that_mixture_meV_per_atom": 72}, "structure": {"cell": {"a": 6.962, "b": 11.768, "c": 7.408, "beta": 107.71}, "sites": [["Na", "4g", 0, 0.1736, 0], ["Pa", "4h", 0, 0.3402, 0.5], ["Hf", "2c", 0, 0, 0.5], ["Se", "4i", 0.2301, 0, 0.2598], ["Se", "8j", 0.2348, 0.1595, 0.7304]], "relaxed_in": "r²SCAN+rVV10", "before_relaxation": {"source": "a calculated one from the Alexandria database", "space_group": "C2/m", "cell": {"a": 6.936, "b": 11.844, "c": 7.623, "beta": 107.4}, "sites": [["Na", "4g", 0, 0.1707, 0], ["Pa", "4h", 0, 0.3373, 0.5], ["Hf", "2c", 0, 0, 0.5], ["Se", "4i", 0.2362, 0, 0.268], ["Se", "8j", 0.2348, 0.1595, 0.7265]]}}, "notes_on_the_results": {"notes": ["Through its 6 Se, Na shares edges with 3 Na, 4 Pa and 2 Hf, and corners with 4 Pa and 2 Hf. Through its 6 Se, Pa shares edges with 4 Na, 3 Pa and 3 Hf, and corners with 4 Na. Through its 6 Se, Hf shares edges with 4 Na and 6 Pa, and corners with 4 Na.", "The formation energy is relative to bcc Na, tetragonal Pa, hcp Hf and trigonal Se.", "The magnetic order is undecided, since the lowest states are too close to rank with confidence."]}, "run_times": {"relaxation_and_ground_state": ["The learned potential PET-MAD, first guess at the structure, which DFT may not use (11 atoms): 15 s on 4 vCPUs (AMD EPYC).", "r²SCAN+rVV10 single point (11 atoms, 32 k-points, spin-polarised): 38 s on 4 vCPUs (Intel Xeon).", "r²SCAN+rVV10 single point, 23 runs: from 10 s (11 atoms, 5×5×5 k-mesh, light settings) to 1.9 min (44 atoms, 40 k-points, spin-polarised, light settings) on 16 vCPUs (Intel Xeon), summing to 14 min.", "r²SCAN+rVV10 relaxation (11 atoms, 160 k-points, spin-polarised, 5 steps): 52 s on 16 vCPUs (Intel Xeon).", "r²SCAN+rVV10 single point with band energies (22 atoms, 168 k-points, bands at 117 k-points, spin-polarised): 3.9 min on 16 vCPUs (Intel Xeon).", "r²SCAN+rVV10 single point with density of states (22 atoms, 45 k-points, 360-point k-mesh for the density of states, spin-polarised): 85 s on 16 vCPUs (Intel Xeon).", "r²SCAN+rVV10+SOC single point with density of states (22 atoms, 45 k-points, 360-point k-mesh for the density of states): 8.4 min on 16 vCPUs (Intel Xeon).", "Together these used 7.6 vCPU-hours."]}}